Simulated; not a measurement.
{"step": "CH3CHCHC* → CH2CHCHC* + H*", "face": "IrAl(110)", "about": "Part of a network of reactions for the thermal atomic layer deposition of IrAl on itself. The slab was cut from the crystal at rev-vdW-DF2's lattice (a = 3.006 Å), and is 6.5 Å thick, with its lowest 50% of atoms held and Al and Ir outermost. In rev-vdW-DF2 it had the lowest surface energy, by only 1 to 3%, of 8 endings of 5 low-index faces that aren't polar, each in its smallest cell, at chemical potentials midway between those of the film's equilibria with its two neighbouring solids. In rev-vdW-DF2's tests of this slab with Cl, CO and an adatom, a finer k-mesh than the energies' moved an energy of adsorption by up to 0.04 eV (2.2%), a wider cell (where the site was the same) by 0.02 eV (1.0%), and more held layers by 0.08 eV (4.1%), where the percentages are of those energies' mean size.", "method": "Plane-wave PAW DFT in our DFT code. rev-vdW-DF2 made the structures and vibrations, from starts that learned potentials proposed, and r²SCAN+rVV10, optB88-vdW and RPBE are single points on those structures. optB88-vdW is close kin to rev-vdW-DF2, so their agreement shows little, and RPBE has no dispersion, so it binds large fragments too weakly. A star marks what is adsorbed. Each fragment is alone in its cell on a clean face, where a film that grows is crowded and rough. Energies are electronic, with no zero-point energy unless they say so. The slab is Al32Ir32, with its lowest 32 atoms held, in a cell of 1.02 nm² by 25 Å, with a dipole correction. Its k-mesh is 2×2 shifted for structures and 3×3 for energies, which are extrapolated from a Gaussian smearing of 0.2 eV. Each energy had a search for lower electronic states. rev-vdW-DF2's also tested for a magnet, and the other methods have spin only where it found one. Wavenumbers are with the slab held still, so by the reduced mass the stretch of a bond to one of its atoms is too low, by up to about half where that atom is much the lighter. Reactants and products are each at their lowest found, and apart, from runs that aren't among those timed here. Atoms count as bonded within 1.22 times the sum of their covalent radii plus 0.1 Å, and hollows of different stacking aren't told apart.", "search": "The learned potential PET-MAD began 18 scans and 40 guesses with the bonds half made, and refined the lowest, which it also tried at 24 other places. Another learned potential climbed from 32 copies of the lowest tops. DFT tried 3 of the lowest paths, and a lower one may exist. Moves between sites and conformers are taken to be faster than the step. One calculator jumped between all these structures, which is the likely cause of any warning on its trajectory's energy.", "known_errors": ["Against 15 barriers of small molecules on Ru, Rh, Ir and NiAl, derived from measurements (three are those of functionals that match molecular beams, one of them RPBE), the mean absolute error was 0.41 eV (46% of the mean size) in rev-vdW-DF2, 0.50 (55%) in r²SCAN+rVV10, 0.35 (39%) in optB88-vdW and 0.16 (18%) in RPBE. On average rev-vdW-DF2 put the 7 from the gas 0.56 eV (77%) too low, the 5 splittings on the surface 0.29 eV (31%) too low and the 3 recombinations 0.28 eV (22%) too high. In rev-vdW-DF2, 29 differences between them of over 0.2 eV (0.87 on average) were 58% off, and 86% had the right sign. So rev-vdW-DF2 missed our pass mark (0.2 eV and 25%, with differences under 50% off and 85% right in sign). RPBE met it. Trends between faces are barely tested. No measured case had a halogen, a precursor or a large ligand, or was on Mo or a silicide.", "A random 162 steps were searched again on PET-MAD alone, about three times as hard and from another seed. In rev-vdW-DF2 its top was over 0.1 eV lower (about 14% of a typical barrier) in 24, and that much higher in 11. Only 10 of the lower ones were converged saddles that lead to the products, and those were at most 0.5 eV lower.", "As a test of the program alone, VASP made r²SCAN+rVV10 single points on the same structures for 1099 steps of smaller fragments without spin. Its barriers differed from our DFT code's by a mean 0.004 eV (0.6% of their mean size), and by at most 0.03."], "outcome": "The top is a saddle that was converged on DFT's forces, with a negative curvature along its mode. DFT relaxations from its two sides gave the structures before and after it. Those could stop at 0.05 eV/Å, so either may be a shelf and no true minimum.", "top_above_the_reactants_eV": {"rev-vdW-DF2": 0.65, "r²SCAN+rVV10": 0.73, "optB88-vdW": 0.65, "RPBE": 0.51, "range": "0.22 eV, 35% of their mean size (0.08 eV without RPBE)"}, "reaction_energy_eV": {"rev-vdW-DF2": -0.35, "r²SCAN+rVV10": -0.46, "optB88-vdW": -0.24, "RPBE": -0.25, "range": "0.22 eV, 68% of their mean size (0.22 eV without RPBE)", "signs": "agree"}, "rates": {"about": "By transition-state theory, at kT/h over the highest in free energy of the top and the two sides, with no tunnelling, diffusion or count of equivalent paths. Where two fragments meet, a constant is per site, and is to be multiplied by both coverages. The adsorbate's atoms vibrate harmonically on a rigid slab, with imaginary modes and those under 50 cm⁻¹ raised to that, which understates the entropy of what is loosely bound.", "°C": [200, 300, 400], "forward": {"rev-vdW-DF2_zero_point_change_to_the_top_eV": -0.19, "rev-vdW-DF2_prefactor_over_the_top_at_300_°C_per_s": "1.0e+13", "log10_rate_constant_per_s": {"rev-vdW-DF2": [8.1, 9.0, 9.7], "r²SCAN+rVV10": [7.2, 8.3, 9.0], "optB88-vdW": [8.0, 9.0, 9.7], "RPBE": [9.6, 10.3, 10.8], "range": [2.4, 2.0, 1.8], "range_without_RPBE": [0.9, 0.7, 0.7]}}, "backward": {"rev-vdW-DF2_zero_point_change_to_the_top_eV": -0.05, "rev-vdW-DF2_prefactor_over_the_top_at_300_°C_per_s": "1.3e+13", "log10_rate_constant_per_s": {"rev-vdW-DF2": [3.0, 4.8, 6.1], "r²SCAN+rVV10": [0.9, 3.0, 4.6], "optB88-vdW": [4.1, 5.7, 6.9], "RPBE": [5.5, 6.9, 7.9], "range": [4.6, 3.9, 3.3], "range_without_RPBE": [3.2, 2.7, 2.3]}}}, "in_rev-vdW-DF2": {"apart": {"CH3CHCHC*": "C to 1 Al and 2 Ir; C to 1 Ir (×2)", "CH2CHCHC*": "C to 1 Al and 2 Ir; C to 1 Al; C to 1 Ir (×2)", "H*": "H to 1 Ir"}, "along_the_path": {"before": {"eV_against_the_top_on_the_structures_mesh": -0.52, "parting_C6–H8_Å": 1.11, "bonded": "C to 1 Al and 2 Ir"}, "top": {"eV_against_the_top_on_the_structures_mesh": 0.0, "parting_C6–H8_Å": 1.48, "bonded": "C to 1 Al and 2 Ir; H to 1 Ir"}, "after": {"eV_against_the_top_on_the_structures_mesh": -0.67, "parting_C6–H8_Å": 3.38, "bonded": "C to 1 Al and 2 Ir; H to 1 Ir"}}, "at_the_top": {"bonds_to_the_slab_Å": {"C1–Ir(s)": [2.04, 2.09], "C1–Al(s)": [2.12], "H8–Ir(s)": [1.83]}, "own_bonds_Å": {"C1–C2": 1.4, "C2–H3": 1.1, "C2–C4": 1.41, "C4–H5": 1.09, "C4–C6": 1.4, "C6–H7": 1.1, "C6–H9": 1.09}, "bader_charge_e": -0.67, "bader_charges_e": {"C1": -0.69, "C2": -0.04, "H3": 0.04, "C4": 0.0, "H5": 0.03, "C6": -0.07, "H7": 0.0, "H8": -0.01, "H9": 0.05}, "work_function_eV": {"clean": 5.22, "with_it": 4.66}, "d_band_centre_of_the_bonded_atoms_when_clean_eV": -1.69, "largest_move_of_a_slab_atom_Å": 0.23, "wavenumbers_cm-1": "874i 94 139 175 277 319 363 398 450 557 659 756 863 901 957 1008 1091 1165 1218 1274 1385 1405 1495 2956 3005 3056 3094", "structure_Å": "C1 0.00 0.00 1.21; C2 -0.68 0.22 2.42; H3 -1.19 -0.66 2.82; C4 -0.94 1.43 3.11; H5 -1.68 1.34 3.92; C6 -0.58 2.72 2.71; H7 0.41 2.84 2.24; H8 -1.37 3.00 1.49; H9 -0.88 3.56 3.33; Al(s) -1.39 0.90 -0.11; Ir(s) -0.23 -1.58 -0.14; Ir(s) 1.34 0.76 -0.13; Ir(s) -2.05 3.34 -0.17"}}, "run_times": ["a search for a fragment's poses with the learned potential PET-MAD (73 atoms): 271 s on 16 vCPUs (AMD EPYC).", "a search for a step's saddles with the learned potential PET-MAD (73 atoms): 664 s on 16 vCPUs (Intel Xeon).", "rev-vdW-DF2 search for a saddle and its ends in our DFT code, with the learned potential PET-MAD choosing the steps, 2 runs (73 atoms): 391 to 508 s each on 16 vCPUs (AMD EPYC, Intel Xeon).", "rev-vdW-DF2 relaxation of a slab in our DFT code (64 atoms): 18 s on 16 vCPUs (AMD EPYC).", "rev-vdW-DF2 single point on a slab in our DFT code, with a search for lower electronic states, 3 runs (64 to 73 atoms): 13 to 416 s each on 16 vCPUs (AMD EPYC, Intel Xeon).", "r²SCAN+rVV10 single point on a slab in our DFT code, with a search for lower electronic states, 2 runs (64 to 73 atoms): 79 to 226 s each on 16 vCPUs (AMD EPYC, Intel Xeon).", "optB88-vdW single point on a slab in our DFT code, with a search for lower electronic states, 2 runs (64 to 73 atoms): 30 to 49 s each on 16 vCPUs (AMD EPYC, Intel Xeon).", "RPBE single point on a slab in our DFT code, with a search for lower electronic states, 2 runs (64 to 73 atoms): 19 to 42 s each on 16 vCPUs (AMD EPYC, Intel Xeon).", "searches for saddles and their ends with a learned potential, and not DFT (73 atoms): 22 s on one shared H100.", "rev-vdW-DF2 force constants of an adsorbate by finite differences in our DFT code, 2 runs (73 atoms): 230 to 379 s each on 16 vCPUs (AMD EPYC)."]}